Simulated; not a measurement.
{"formula": "CaYMg2", "space_group": "P4/mmm", "property": "orbital make-up of the electronic states", "method": {"name": "r²SCAN, with Löwdin's projections of the states", "program": "our DFT code", "known_error": "In our tests on 61 crystals, our DFT code and VASP agreed within 0.05 eV on a centre and 1 point on a share nine times in ten, but another choice of orbitals often changes a share by 10 to 60% of itself, and typically moves a centre by 0.1 eV, or by 0.3 for an early metal's d and 0.7 for a metal's p."}, "notes": ["Our DFT code projects the states on free atoms' orbitals, made orthogonal by Löwdin's method, and our own script averages over energy, so counts and shares are approximate.", "A shell's centre is the mean energy of the middle 80% of its filled states, over all its element's atoms, and its marks are the means around their 10% and 90% points. Its count includes its share of the bonds, so a formally empty shell has one too.", "Energies are from the Fermi level, and states are counted down to −17 eV. A shell may have gaps between its marks, so its centre is a mean and needn't be a level. Weight in a distant band can pull a mark far out, and the centre too.", "Densities of states are of both spins, and are converged to about 5%, except beside narrow peaks and in dips. Those at the Fermi level are averaged over about 0.1 eV, so beside a steep edge they take in its tail.", "The rest of the states lies in shells that aren't named, such as most elements' outer s, or in no orbital, as between the atoms. Most metals' empty p shells aren't projected on, so their neighbours' counts and shares take in part of that weight.", "The empty d shell of Ca is projected on for the shares, and not for the counts.", "The d shells of Ca and Y are wide enough to take in part of the neighbours' states, so their weight in the filled states and at the Fermi level can be too high."], "caution": "The crystal's structure or ground state is in some doubt; see the notes after the results.", "structure": {"cell": {"a": 5.523, "c": 3.837}, "sites": [["Ca", "1a", 0, 0, 0], ["Y", "1c", 0.5, 0.5, 0], ["Mg", "2e", 0, 0.5, 0.5]], "relaxed_in": "r²SCAN", "starting_structure": "a calculated one from the Alexandria database"}, "values": {"filled_shells": {"Y 4d": {"electrons_per_atom": 2.6, "centre_eV": -0.96, "lower_mark_eV": -2.6, "upper_mark_eV": -0.2}}, "states_at_the_fermi_level_per_eV_per_atom": 0.61, "mean_states_per_eV_per_atom_in_ranges_from_the_fermi_level": {"−1.5 to 0 eV": 0.73, "−0.3 to 0 eV": 0.87, "0 to 0.3 eV": 0.64, "0 to 1.5 eV": 0.7}, "shares_at_the_fermi_level_percent": {"Y 4d": 46, "Ca 3d": 17, "the rest": 36}, "states_at_the_fermi_level_per_eV_per_atom_of_its_element": {"Ca 3d": 0.42, "Y 4d": 1.13}}, "ground_state": {"method": "r²SCAN", "program": "our DFT code", "energy_above_hull_meV_per_atom": 12, "magnetic_order": "none"}, "notes_on_the_results": {"notes": ["Within 1.5 eV of the Fermi level the density of states, per eV and atom and averaged over about 0.1 eV, is highest (1.34) at the upper end of that range. Within 1.5 eV of the Fermi level it is lowest (0.39) at the lower end of that range.", "The remaining notes are on the crystal's structure and ground state.", "Learned potentials relaxed some other structures of this formula and put them higher, and DFT didn't calculate them, so one may still be lower."]}, "run_times": {"this_property": ["Our DFT code, r²SCAN single point with density of states, 2 runs (4 atoms, 441 k-points, 2,448-point k-mesh for the density of states): 12 to 18 s each on 4 vCPUs (AMD EPYC).", "Of these, the runs added for the analysis of the shells (methods run: r²SCAN) used 72 vCPU-seconds.", "Of these, the runs added for the analysis of the Fermi level (methods run: r²SCAN) used 48 vCPU-seconds.", "A calculation may also rest on runs that weren't added for it."]}}